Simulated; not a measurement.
{"formula": "VTeSe", "space_group": "C2/m", "property": "altermagnetism and spin splitting", "method": {"name": "r²SCAN+rVV10", "program": "dft", "known_error": "Its classing of a given order agreed with a second analysis for all 137 antiferromagnets in our tests, so it is as sure as the calculated order and structure."}, "notes": ["The values leave out spin–orbit coupling.", "The remaining notes are on the crystal's structure and ground state.", "Without a U, r²SCAN+rVV10 can turn an insulating sulfide or selenide with moments into a metal, as r²SCAN did GaV₄S₈ in our tests, though most such metals had no gap in HSE06 either.", "r²SCAN+rVV10 can give a metal moments that are too large, or that the real one lacks, and can choose the wrong order."], "caution": "The crystal's structure or ground state is in some doubt; see the notes after the results.", "values": {"is_altermagnet": false, "largest_spin_moment_within_a_sphere_μB": 1.42}, "structure": {"cell": {"a": 13.245, "b": 3.385, "c": 6.449, "beta": 99.97}, "sites": [["V", "4i", 0.2452, 0, 0.2948], ["Te", "4i", 0.1314, 0, 0.8892], ["Se", "4i", 0.3753, 0, 0.6187]], "relaxed_in": "r²SCAN+rVV10", "starting_structure": "a calculated one from the Alexandria database"}, "ground_state": {"method": "r²SCAN+rVV10", "program": "dft", "energy_above_hull_meV_per_atom": 76, "magnetic_order": "antiferromagnetic", "kind_of_order_is_decided_in_this_method": false}, "notes_on_the_results": {"notes": ["In the calculated order, spins are parallel out to 6.77 Å, and opposed in all of the V–V pairs at 6.81 Å and in all at 6.84 Å. The real crystal's pattern can be another.", "It isn't an altermagnet, since a translation takes one spin's atoms to the other's, which makes the two spins' bands the same at every k-point. None of the orders that were searched is one.", "The remaining notes are on the crystal's structure and ground state.", "The magnetic order is undecided, since the lowest states are too close to rank with confidence."]}}